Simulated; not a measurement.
{"formula": "K2AgVSe4", "space_group": "Fddd", "property": "band gap", "method": {"name": "HSE06, without phonons or spin–orbit coupling, but for the values that name the coupling", "program": "dft", "known_error": "In our tests on nine compounds of Cu with an early transition metal, HSE06 was usually too wide, by 0.3 eV on average, and in two such oxides of Ag it was within 0.25."}, "notes": ["HSE06's band edges were sought on its k-mesh, at points where the ground state's bands lie at or near their edges, and where its own levels pointed to a narrower gap. So a place that symmetry doesn't fix is usually taken from those bands, and is only rough.", "Coordinates of k are in the reciprocal axes of the conventional cell."], "structure": {"origin_choice": 2, "cell": {"a": 5.949, "b": 13.206, "c": 22.789}, "sites": [["K", "16g", 0.125, 0.125, 0.4416], ["Ag", "8a", 0.125, 0.125, 0.125], ["V", "8b", 0.125, 0.125, 0.625], ["Se", "32h", 0.0833, 0.2708, 0.935]], "relaxed_in": "r²SCAN+rVV10", "starting_structure": "a measured one from the Crystallography Open Database"}, "values": {"band_gap_eV": 1.92, "gap_type": "indirect", "valence_top_at": "near k = (0.49, 0, 0)", "conduction_bottom_at": "zone-boundary point k = (0, 0, 1)", "least_direct_gap_eV": 2.0, "least_direct_gap_at": "near k = (0.49, 0, 0)", "band_gap_with_spin_orbit_eV": 1.91}, "ground_state": {"method": "r²SCAN+rVV10", "program": "dft", "energy_above_hull_meV_per_atom": 0, "band_gap_eV": 1.22, "magnetic_order": "none"}, "notes_on_the_results": {"notes": ["The gap with spin–orbit coupling is HSE06's, less the 0.01 eV that the coupling takes from the gap in r²SCAN on this structure."]}, "run_times": {"this_property": ["HSE06 single point with band energies (16 atoms, 40 k-points, bands at 2 k-points): 40 s on 32 vCPUs (AMD EPYC).", "r²SCAN single point, 2 runs (16 atoms): 18 s (20 k-points) and 39 s (120 k-points) on 4 vCPUs (AMD EPYC).", "r²SCAN single point with band energies (16 atoms, 20 k-points, bands at 42 k-points): 15 s on 16 vCPUs (AMD EPYC).", "r²SCAN single point with band energies, 2 runs (16 atoms, 20 k-points): 25 s (bands at 26 k-points) and 30 s (bands at 28 k-points) on 4 vCPUs (AMD EPYC).", "r²SCAN+SOC single point with band energies (16 atoms, 20 k-points, with a search for the band edges over many further k-points): 39 s on 16 vCPUs (AMD EPYC).", "Together these used 43 vCPU-minutes.", "Of these, the runs added for a study of the band edges with spin–orbit coupling (methods run: r²SCAN, r²SCAN+SOC) used 22 vCPU-minutes.", "A calculation may also rest on runs that weren't added for it."]}}